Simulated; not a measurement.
{"material": "AlN with Fe on 16.7% of the cation sites, stress-free", "wanted": "its permittivity, stiffness and piezoelectric constants", "series": ["AlN with 8 X on cation sites, in a cell of 48 formula units, stress-free: the element X changes", "AlN with n Fe on cation sites, in a cell of 48 formula units, stress-free: the number n changes"], "method": "Plane-wave PAW DFT in our DFT code, at 0 K, in a neutral periodic cell of 48 formula units, Al40Fe8N48, with a smooth cutoff centred at 570 eV (510 in HSE06). Structures were searched with the learned potential PET-MAD, and relaxed on the forces of r²SCAN+rVV10. The cations are in one fixed quasi-random arrangement. The cell's a and c are relaxed, and it keeps its hexagonal shape. The moments of Fe start high and parallel, and there is no Hubbard U. Values in r²SCAN, PBEsol, LDA and HSE06 are each relaxed again in that functional, on its own lattice. Gaps are between the last filled and the first empty level on four k-points that include Γ, after a search for lower electronic states. Optical permittivities and Born charges are by perturbation theory, on k-points that our DFT code refines. The ions' harmonic response, the stiffness and the Berry phases are by finite differences on the k-point (¼, ¼, ¼), and in HSE06 on those four points.", "definitions": "Permittivities are relative and at fixed strain, stiffnesses are at fixed field, and piezoelectric constants are the proper ones. All are those of one domain, with no part from moving walls, hopping defects or a change of phase. Axis 3 is c, from a cation to the anion that it bonds along c, and the tensors are averaged about it. d33f = e33/C33 and e31f = e31 − e33·C13/C33 are a clamped film's, kt² = e33²/(e33² + ε₀·ε33·C33), and the sound speed is the longitudinal one at open circuit. The effective polar frequency is that at which one vibration with all the Born charges' strength would give the ions' part of the permittivity. The shifts are means along axis 3, for a field or a strain along it, and linearity is tested only there. Coordinations are Hoppe's effective ones.", "known_errors": ["Mean errors of r²SCAN+rVV10 against measurements at room temperature, with marks that were set beforehand: undoped wurtzites' stiffness, 5% on 15 values (mark 10%); undoped wurtzites' piezoelectric constants, 17% on 6 values (mark 20%); undoped wurtzites' static permittivity, 8% on 5 values (mark 15%); AlScN's stiffness, 5% on 14 values (mark 10%) and 8% on 6 changes with doping (mark 50%); AlScN's piezoelectric constants e, 10% on 11 values (mark 20%) and 22% on 2 changes with doping (mark 50%); AlScN's piezoelectric constants d, 13% on 7 values (mark 30%); d33 in wurtzite alloys other than AlScN, 57% on 4 values (mark 30%), which misses; their gain in d33, 37% on 6 changes with doping (mark 50%); AlN alloys' coupling, 36% on 7 values (mark 30%) and 65% on 2 changes with doping (mark 50%), which misses; AlN alloys' sound speed, 6% on 5 values (mark 7%) and 20% on 3 changes with doping (mark 50%); AlN alloys' static permittivity, 19% on 8 values (mark 20%); wurtzites' optical permittivity, 12% on 11 values (mark 10%) and 37% on 5 changes with doping (mark 50%), which misses.", "For AlN and its alloys alone, the sizes were off by these amounts: static permittivity −35 to +15% (9 values); constants e −13 to +24% (14 values); constants d −22 to +28% (9 values); coupling −4 to +94% (7 values); stiffness −16 to +14% (19 values); optical permittivity −6 to −3% (3 values).", "Most alloys' measured values are films' or resonators', and laboratories differ by up to about half, so that error may not all be the method's. Strained films, GaN's piezoelectric constants and hosts other than AlN, GaN and ZnO weren't checked against measurements.", "Against denser k-meshes, in three alloys, the semilocal permittivities, stiffnesses and e33 moved by 0.2% at most, and the shears' e by under 2%.", "In 8 polar cells VASP, along our DFT code's patterns of shifts, differed on average by 12.6% in the ions' part of ε33, 1.2% in e33 and 0.3% in C33.", "In 12 nitride alloys, the standard deviation between two or three quasi-random arrangements was 0 to 8% in e33, 1 to 12% in d33f and 0 to 5% in ε33."], "doubts": ["Some of these results are doubtful; see the notes after them."], "phases": {"wurtzite": {"static_permittivity_33": {"r²SCAN+rVV10": 10.4, "r²SCAN": 10.43, "HSE06": 10.16}, "static_permittivity_11": {"r²SCAN+rVV10": 8.78, "r²SCAN": 8.81, "HSE06": 8.56}, "optical_permittivity_33": {"r²SCAN+rVV10": 5.2, "r²SCAN": 5.18, "HSE06": 4.88}, "optical_permittivity_11": {"r²SCAN+rVV10": 4.92, "r²SCAN": 4.9, "HSE06": 4.65}, "e33_C_per_m2": {"r²SCAN+rVV10": 1.39, "r²SCAN": 1.34, "HSE06": 1.42}, "e31_C_per_m2": {"r²SCAN+rVV10": -0.55, "r²SCAN": -0.53, "HSE06": -0.55}, "e15_C_per_m2": {"r²SCAN+rVV10": -0.26, "r²SCAN": -0.24, "HSE06": -0.26}, "d33_pm_per_V": {"r²SCAN+rVV10": 5.4, "r²SCAN": 5.2, "HSE06": 5.5}, "d31_pm_per_V": {"r²SCAN+rVV10": -2.3, "r²SCAN": -2.2, "HSE06": -2.3}, "d15_pm_per_V": {"r²SCAN+rVV10": -2.4, "r²SCAN": -2.2, "HSE06": -2.4}, "d33f_pm_per_V": {"r²SCAN+rVV10": 3.9, "r²SCAN": 3.77, "HSE06": 4.0}, "e31f_C_per_m2": {"r²SCAN+rVV10": -1.01, "r²SCAN": -0.96, "HSE06": -1.02}, "thickness_coupling_kt2_percent": {"r²SCAN+rVV10": 5.5, "r²SCAN": 5.2, "HSE06": 5.9}, "C33_GPa": {"r²SCAN+rVV10": 356, "r²SCAN": 355, "HSE06": 354}, "C11_GPa": {"r²SCAN+rVV10": 376, "r²SCAN": 375, "HSE06": 378}, "C12_GPa": {"r²SCAN+rVV10": 143, "r²SCAN": 140, "HSE06": 143}, "C13_GPa": {"r²SCAN+rVV10": 118, "r²SCAN": 115, "HSE06": 118}, "C44_GPa": {"r²SCAN+rVV10": 108, "r²SCAN": 109, "HSE06": 111}, "sound_speed_along_c_km_per_s": {"r²SCAN+rVV10": 10.25, "r²SCAN": 10.24, "HSE06": 10.24}, "gap_eV": {"r²SCAN+rVV10": 1.01, "r²SCAN": 1.02, "PBEsol": 0.09, "LDA": 0.0, "HSE06": 2.53}, "lattice_constants_A": {"r²SCAN+rVV10": [3.126, 5.007], "r²SCAN": [3.13, 5.014], "PBEsol": [3.131, 5.013], "LDA": [3.102, 4.963], "HSE06": [3.129, 5.002]}, "no_value": {"PBEsol": "Its gap is under 0.3 eV, so no response was calculated.", "LDA": "Its gap is under 0.3 eV, so no response was calculated."}, "what_explains_them_in_r²SCAN+rVV10": {"c_over_a": 1.602, "mean_u": 0.3815, "least_and_most_buckling_of_a_column_A": [0.52, 0.62], "volume_per_cation_site_A3": 21.19, "density_g_per_cm3": 3.589, "by_element": {"Al": {"coordination": 4.0, "bond_A": 1.891, "bader_charge_e": 2.5, "born_charge_11_33_e": [2.62, 2.76], "shift_against_N_pm_per_MV_per_cm": 0.22, "shift_against_N_pm_per_percent_of_strain": 0.92}, "Fe": {"coordination": 4.0, "bond_A": 1.964, "bader_charge_e": 1.54, "born_charge_11_33_e": [2.23, 2.52], "shift_against_N_pm_per_MV_per_cm": 0.23, "shift_against_N_pm_per_percent_of_strain": 1.32}, "N": {"coordination": 4.0, "bond_A": 1.901, "bader_charge_e": -2.34, "born_charge_11_33_e": [-2.55, -2.72]}}, "moment_muB": 40.0, "effective_polar_frequency_11_33_per_cm": [649, 593], "ions'_part_of_the_permittivity_33": {"linear": 5.21, "between fields of ±1 MV/cm": 5.21}, "with_the_ions_clamped": {"e33_C_per_m2": -0.61, "C33_GPa": 451}, "ions'_part_of_e33_C_per_m2": {"linear": 2.0, "between strains of ±0.5%": 2.0}}}}, "changes": {"from": "AlN, stress-free", "the wurtzite phase's static permittivity along c": {"r²SCAN+rVV10": 1.25, "r²SCAN": 1.26, "HSE06": 1.01, "methods_agree_on_the_sign": "yes"}, "the wurtzite phase's e33, in C/m²": {"r²SCAN+rVV10": -0.12, "r²SCAN": -0.12, "HSE06": -0.11, "methods_agree_on_the_sign": "yes"}, "the wurtzite phase's d33 with its plane clamped, in pm/V": {"r²SCAN+rVV10": -0.02, "r²SCAN": -0.04, "HSE06": -0.02, "methods_agree_on_the_sign": "too close to tell"}, "the wurtzite phase's thickness coupling kt², in %": {"r²SCAN+rVV10": -1.3, "r²SCAN": -1.2, "HSE06": -1.2, "methods_agree_on_the_sign": "yes"}, "the wurtzite phase's C33, in GPa": {"r²SCAN+rVV10": -28, "r²SCAN": -29, "HSE06": -27, "methods_agree_on_the_sign": "yes"}}, "r²SCAN+rVV10_structure_of_the_wurtzite_phase": {"cell_A": [[9.379, 0.0, 0.0], [0.0, 10.83, 0.0], [0.0, 0.0, 10.014]], "fractional_positions": {"Al": "0.0002 0.0007 0.0008; 0.1658 0.2493 0.0000; 0.0003 0.1656 0.2506; 0.1648 0.4143 0.2492; 0.9988 0.0005 0.5006; 0.1648 0.2494 0.5007; 0.9994 0.1663 0.7502; 0.1634 0.4145 0.7516; 0.0004 0.5004 0.9988; 0.1648 0.7509 0.9998; 0.0006 0.6673 0.2509; 0.1658 0.9181 0.2490; 0.9997 0.5007 0.5018; 0.1640 0.7515 0.5005; 0.9991 0.6663 0.7505; 0.1644 0.9183 0.7517; 0.3322 0.0003 0.9998; 0.4994 0.2493 0.0010; 0.3323 0.1671 0.2487; 0.5002 0.4135 0.2487; 0.5013 0.2485 0.4991; 0.3320 0.1669 0.7510; 0.3315 0.4984 0.0000; 0.5007 0.7501 0.9985; 0.4992 0.9191 0.2502; 0.5018 0.7516 0.5013; 0.5010 0.9187 0.7498; 0.8341 0.2506 0.9992; 0.6669 0.1665 0.2511; 0.6686 0.0002 0.5000; 0.8337 0.2493 0.5009; 0.6679 0.1659 0.7492; 0.8347 0.4161 0.7500; 0.6671 0.5001 0.9980; 0.8345 0.7494 0.9993; 0.8349 0.9174 0.2513; 0.6679 0.4999 0.5013; 0.8347 0.7504 0.5014; 0.6688 0.6680 0.7500; 0.8344 0.9165 0.7491", "Fe": "0.3326 0.0005 0.4996; 0.5025 0.4141 0.7500; 0.3320 0.6658 0.2478; 0.3332 0.4980 0.4956; 0.3327 0.6699 0.7500; 0.6673 0.0002 0.9998; 0.8353 0.4158 0.2504; 0.6682 0.6678 0.2508", "N": "0.9999 0.0009 0.1905; 0.1652 0.2487 0.1897; 0.9992 0.1660 0.4408; 0.1591 0.4135 0.4380; 0.9994 0.0012 0.6904; 0.1655 0.2489 0.6909; 0.9997 0.1665 0.9401; 0.1654 0.4153 0.9412; 0.0054 0.5034 0.1879; 0.1611 0.7537 0.1888; 0.9996 0.6659 0.4409; 0.1602 0.9154 0.4381; 0.0001 0.5000 0.6917; 0.1595 0.7546 0.6896; 0.0003 0.6660 0.9398; 0.1658 0.9173 0.9415; 0.3325 0.0011 0.1907; 0.5003 0.2473 0.1908; 0.3324 0.1728 0.4380; 0.5073 0.4135 0.4385; 0.3321 0.0000 0.6963; 0.5000 0.2425 0.6879; 0.3329 0.1671 0.9413; 0.4993 0.4162 0.9461; 0.3325 0.4925 0.1905; 0.5002 0.7574 0.1860; 0.3332 0.6739 0.4458; 0.5058 0.9155 0.4394; 0.3260 0.4960 0.6931; 0.5063 0.7540 0.6902; 0.3322 0.6660 0.9474; 0.4948 0.9150 0.9384; 0.6676 0.0003 0.1964; 0.8338 0.2441 0.1886; 0.6681 0.1663 0.4411; 0.8339 0.4163 0.4469; 0.6683 0.0000 0.6907; 0.8337 0.2499 0.6910; 0.6666 0.1725 0.9381; 0.8342 0.4171 0.9404; 0.6613 0.4970 0.1859; 0.8393 0.7533 0.1887; 0.6676 0.6664 0.4469; 0.8341 0.9162 0.4416; 0.6725 0.5028 0.6905; 0.8346 0.7505 0.6910; 0.6674 0.6669 0.9401; 0.8391 0.9141 0.9383"}}, "notes_on_the_results": {"doubts": ["In the wurtzite phase our DFT code warned of lower_energy_magnetic_state."]}, "run_times": ["one phase's search with PET-MAD, and its r²SCAN+rVV10 relaxations in our DFT code, 2 runs (96 atoms): 136 to 175 s each on 8 vCPUs (Intel Xeon).", "r²SCAN+rVV10 relaxations and responses to fields and strains, for 1 phase, in our DFT code (96 atoms): 1,953 s on 16 vCPUs (Intel Xeon 6975P-C).", "the phases relaxed again in r²SCAN, in our DFT code, with steps from PET-MAD (96 atoms): 94 s on 8 vCPUs (Intel Xeon).", "r²SCAN relaxations and responses to fields and strains, for 1 phase, in our DFT code (96 atoms): 1,175 s on 16 vCPUs (AMD EPYC).", "the phases relaxed again in PBEsol, in our DFT code, with steps from PET-MAD (96 atoms): 77 s on 8 vCPUs (Intel Xeon).", "PBEsol relaxations and responses to fields and strains, for 1 phase, in our DFT code (96 atoms): 171 s on 16 vCPUs (Intel Xeon).", "the phases relaxed again in LDA, in our DFT code, with steps from PET-MAD (96 atoms): 869 s on 8 vCPUs (Intel Xeon).", "LDA relaxations and responses to fields and strains, for 1 phase, in our DFT code (96 atoms): 167 s on 16 vCPUs (Intel Xeon).", "HSE06 relaxations and responses to fields and strains, for 1 phase, in our DFT code (96 atoms): 13,466 s on 16 vCPUs (AMD EPYC)."]}